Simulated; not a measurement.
{"formula": "Gd3Sc5O12", "space_group": "Ia-3d", "property": "barrier to an ion's migration", "of": {"ion": "Gd", "charge": 3, "mechanism": "interstitial", "path": "the easiest"}, "method": {"name": "r²SCAN in a supercell, on paths from nudged elastic bands in the learned potential PET-OMat", "program": "The DFT code, with UPET 0.3.1 and ASE 3.30 for the paths", "known_error": "For insulators' own interstitials we have compared only four barriers with measurements, and plain r²SCAN was 0.2 to 0.4 eV too low for F in three fluorites, and 0.06 for Ag in AgBr; the highest of those barriers is about 1.0 eV; none of those tests was on a magnet."}, "notes": ["The barrier is the least energy, above the lowest form of one isolated interstitial, at which the hops that were found join into an endless path. The energy to make the interstitial, its binding to other defects, and zero-point motion are left out.", "The potential's own figures and the hops' lengths come from structures that the learned potential PET-OMat relaxed and DFT didn't. The potential was trained on PBE, and has no notion of charge.", "Within one search, any second potential only recalculates the energies, with no atom moved, and its figures aren't given here.", "The search follows a limited number of forms and hops, and can miss a lower path.", "Fixed settings of the search for hops, unless a run says otherwise: BFGS relaxes the defect's forms to 0.015 eV/Å or for 150 steps, whichever comes first. Each hop is first relaxed halfway along, in up to 5 of the roomiest ways past the atoms in between. Only hops that may bear on a barrier, and a few more, get a band, by one of those ways. Another way gets one only if its middle lies below that band's top, so a lower way can be missed. A band starts with 5 to 9 images between its ends, and has springs of 1 eV/Å² and the improved tangent. FIRE moves it to 0.3 eV/Å or for 25 steps, and then, with its top image climbing and looser limits for the others, to 0.04 eV/Å or for 80 steps. A band that passes a resting place is split there. A top image that hasn't settled is then moved on its own, by BFGS. A hop is given up if its ends relax to other places, if over 0.12 eV/Å is left on its top image, or if an atom jumps over 2.2 Å between images. In a larger cell BFGS relaxes each form and saddle to 0.01 eV/Å or for 110 steps, with a saddle kept from moving along its unstable mode, or along its band if none is found. It counts as lost there if its fastest atom's distance to one of its 4 nearest neighbours changes by over 0.3 Å. Any band still running 120 minutes into the search is stopped, and so is any relaxation at 180 minutes.", "Fixed settings of the denser bands in PET-OMat: up to 12 hops that still have no saddle, and may decide the easiest path or the barrier that was asked for, get such bands from two starts, and keep the lower. Those have 7 to 35 images between their ends, whatever number the run has set, and springs of 5 eV/Å². FIRE moves them whole for up to 250 steps, and only then do their top images climb, by BFGS. They are given up 220 minutes into the search, and in this potential the search's other two limits on time are 180 minutes longer than usual.", "Fixed settings of DFT's correction of a hop: it takes up to 10 quasi-Newton steps, which start from the potential's force constants and move no atom over 0.2 Å. They end once the next is predicted to change the energy by under 0.02 eV, or 0.06 after the last that is allowed, and that change is added. A saddle whose first forces reach 0.15 eV/Å (rms) is also tested by a step off it, if any step is left.", "The remaining notes are on the crystal's structure and ground state.", "The gap in r²SCAN is typically 20 to 30% too narrow, by our tests.", "r²SCAN can choose the wrong magnetic order, or give one to a crystal that really has none."], "caution": "Some of these results are doubtful; see the notes after them.", "values": {"barrier_eV": 1.84, "path_crosses_the_crystal": "along ⟨100⟩, or along a like direction in a separate row", "hops_calculated_in_DFT": [{"between": "form B and form B", "length_Å": 0.75, "saddle_above_the_lowest_form_eV": 1.42}, {"between": "form C and form B", "atoms_move_by_Å": [1.58, 1.28], "saddle_above_the_lowest_form_eV": 1.84}], "energy_above_the_lowest_form_eV": {"the form that turned up along a path": 0.0, "form C": 1.35, "form B": 1.38}, "neighbours_of_the_ion_that_moves_farthest": {"at_the_limiting_saddle": "5 O at 2.13 to 2.36 Å and 3 Sc at 2.85 to 3.02 Å", "nearest_other_atom_there": "Gd at 2.90 Å", "nearest_O_there_had_they_not_moved": "1.50 to 2.54 Å"}, "by_the_learned_potential_alone": {"barrier_without_size_correction_eV": null, "energies_along_the_limiting_hop_without_size_correction_eV": [1.25, 1.29, 1.67, 1.27, 0.8, 0.33, 0.01], "limiting_hop_bows_by_Å": 0.3}}, "structure": {"cell": {"a": 12.865}, "sites": [["Gd", "24c", 0.125, 0, 0.25], ["Sc", "16a", 0, 0, 0], ["Sc", "24d", 0.375, 0, 0.25], ["O", "96h", 0.0248, 0.059, 0.6516]], "relaxed_in": "r²SCAN", "starting_structure": "a calculated one from the Alexandria database"}, "ground_state": {"method": "r²SCAN", "program": "dft", "energy_above_hull_meV_per_atom": 91, "magnetic_order": "antiferromagnetic", "kind_of_order_is_decided_in_this_method": false}, "notes_on_the_results": {"notes": ["The supercell has 80 atoms and repeats every 11.1 Å, with the crystal's lattice held. The interstitial is made by adding Gd³⁺, against a uniform background charge, so no polaron goes with it. A real interstitial may take a lower charge than that.", "As the potential relaxes it in this supercell, without DFT, the interstitial can rest in several forms. The lowest turned up only along one of the paths, and is at (0.09, 0.40, 0.29), with 5 O at 2.14 to 2.40 Å, 1 more O at 2.56 Å and 4 Sc at 2.90 to 3.25 Å (3 atoms of O and Sc have moved up to 1.7 Å). Form A, which is 0.84 eV higher, is at (0.10, 0.10, 0.10), with 6 O at 2.27 to 2.30 Å, 2 Sc at 2.88 to 3.12 Å and 3 Gd at 2.95 Å. Form B, which is 1.24 eV higher, is at (0.08, 0.37, 0.29), with 6 O at 2.18 to 2.42 Å, 1 more O at 2.62 Å and 3 Sc at 2.76 to 2.98 Å. Form C, which is 1.26 eV higher, is a pair of Gd atoms 2.85 Å apart, in place of one on a site of Gd.", "The search found no way from form A onto the endless path that is as low as the path itself, whose forms lie about 0.5 eV or more above that one. That difference is part of the barrier, which therefore suits interstitials that have had time to settle among their forms. One that is already on the path moves more easily. The path that was followed crosses the crystal along ⟨100⟩. With other hops, which only the potential followed here and puts no higher than the limiting one, a path crosses the crystal in all three directions.", "The barrier isn't corrected for the strain between the defect and its periodic copies, which is often worth 0.1 eV. The potential's correction, from a cell of 320 atoms (18.2 Å), wasn't applied, since its energies shift there against each other by up to 0.57 eV, which is more than strain would explain, so the cell's size may matter more than usual. With the larger cell's energies, the potential's own barrier would go from 1.67 to 2.06 eV. No elastic band was run there, and its forms and saddles were only relaxed again, so one of them may have turned into another. By a sum over point charges, the charge's interaction with its copies makes the barrier too high by about 0.8 eV divided by the static permittivity, which wasn't calculated.", "The supercell's net moment is 7.0 μB with the interstitial at rest, and 7.0 at the saddle, where the moving Gd has 6.8. Each was started from one pattern of spins, and other states of the spins or orbitals, which weren't searched, could shift the barrier. Hops that differ only in the spins of their two sites count as one, so another of them may be lower.", "On the potential's interstitial and saddle, r²SCAN found forces of 0.32 eV/Å (rms). Relaxing them in r²SCAN moved atoms by up to 0.13 Å. That took 2 steps for the interstitial and 2 steps for the saddle.", "Of 9 candidate hops, the potential has a finished band for 8. With no correction for the cell's size, it has the limiting hop's top at 1.67 eV. The lowest hops that this calculation left to the potential are one from form C to form C, in which 2 atoms move together, by 0.93 and 0.93 Å, with its top at 1.56 eV; one from form C to form B, in which 2 atoms move together, by 2.33 and 1.65 Å, at 1.64 eV; one from form A to form A, of 1.06 Å along ⟨111⟩, at 1.69 eV. Those with no finished band include one from form A to form C, in which 2 atoms move, by 2.42 and 1.28 Å, whose roughly relaxed middle lies at 3.01 eV.", "No barrier is given for all three directions, since the search in the learned potential failed to reach the saddle of a hop that may decide the barrier.", "The potential's own barrier has no value, since the top of a hop that may decide the barrier changes from 1.67 to 2.06 eV between supercells of 80 and 320 atoms. Taken as they stand, its energies give 1.67 eV in this supercell. PET-OMat takes no spins as input, and learned mostly from parallel ones.", "The remaining notes are on the crystal's structure and ground state.", "The magnetic order is undecided, since the lowest states are too close to rank with confidence.", "The gap depends on the order: in r²SCAN and on the same k-points, another state, with a net moment of 7.0 μB per formula unit, has a gap that is 0.07 eV narrower."]}, "run_times": {"this_property": ["The learned potential PET-OMat, relaxations and nudged elastic bands for an interstitial's hops, then single points of the smaller cell in MACE-MPA-0 (81 atoms, at least 8 paths, minima and saddles relaxed again with 321 atoms): 2.0 h on 16 vCPUs (Intel Xeon).", "The learned potential PET-OMat, finite-difference Hessian to precondition DFT's steps, 5 runs (81 atoms): 67 to 81 s each on 4 vCPUs, summing to 6.0 min.", "r²SCAN single point, 17 runs (81 atoms, 1 k-point, spin-polarised, charged cell): 35 s to 1.8 min each on 4 vCPUs, summing to 16 min.", "Together these used 33 vCPU-hours."]}}